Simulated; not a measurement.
{"step": "Ir(CH2CHCHCH2)(Cp)* → Ir(cyclo[CCHCHCHCH])(CH2CHCHCH2)* + H*", "covered_by": "O*, 12 in the cell, or 7.4 a nm²", "abbreviations": {"Cp": "cyclopentadienyl, C5H5"}, "face": "Ir(111)", "about": "Part of a network of reactions for the thermal atomic layer deposition of Ir on itself. The slab was cut from the crystal at rev-vdW-DF2's lattice (a = 3.859 Å), and is 11.1 Å thick, with its lowest 67% of atoms held. In rev-vdW-DF2's tests of this slab with Cl, CO and an adatom, a finer k-mesh than the energies' moved an energy of adsorption by up to 0.02 eV (1.0%), a wider cell (where the site was the same) by 0.05 eV (2.3%), and more held layers by 0.06 eV (2.9%), where the percentages are of those energies' mean size.", "method": "Plane-wave PAW DFT in our DFT code. rev-vdW-DF2 made the structures and vibrations, from starts that learned potentials proposed, and r²SCAN+rVV10, optB88-vdW and RPBE are single points on those structures. optB88-vdW is close kin to rev-vdW-DF2, so their agreement shows little. RPBE has no dispersion, so it binds large fragments too weakly, to the slab and to each other. A star marks what is adsorbed. Energies are electronic, with no zero-point energy unless they say so. PET-MAD ran with D3 dispersion. The slab is Ir150, with its lowest 100 atoms held, in a cell of 1.61 nm² by 32.5 Å, with a dipole correction. Its k-mesh is 2×2 shifted for structures and 3×3 shifted for energies, which are extrapolated from a Gaussian smearing of 0.2 eV. Each energy had a search for lower electronic states. rev-vdW-DF2's also tested for a magnet, and the other methods have spin only where it found one. In a bond or a structure the slab's atoms are marked (s) and the layer's (l), and z is from the slab's highest atom under the layer alone. Atoms count as bonded within 1.22 times the sum of their covalent radii plus 0.1 Å, and hollows of different stacking aren't told apart. Wavenumbers are with the slab held still, so by the reduced mass the stretch of a bond to one of its atoms is too low, by up to about half where that atom is much the lighter. The layer is held still too, so the stretch of a heavy atom's bond to one of its light atoms can be several times too low. The layer's copies are spectators, and whatever the equation names is added to them. Every structure has that same count, which stay whole on the slab but are arranged anew, and its energy is taken against the layer alone, as its own search arranged it, which needn't be the lowest way. What is added can squeeze the spectators into the rest of a small cell, which can cost more than on a wide face at this coverage. Only a metal atom that is added, bare or in a complex, may bond to spectators, and not if one of its ligands is their like. Any other bond to one counts as another species, and so as another step. Whether such a layer would form, or last at a process's temperature, isn't tested here. Each reactant and product is at its lowest found, in a cell of its own with the whole layer. But Ir(CH2CHCHCH2)(Cp)* was sought by landing the free molecule, so a lower form may lie behind a barrier. A path may pass through such a form, and the values still count from the given one.", "the_layer_alone_in_rev-vdW-DF2": {"copies_by_their_bonds": {"O to 3 Ir": 12}}, "search": "The learned potential PET-MAD began 18 scans and 40 guesses with the bonds half made, tried tops in 64 further arrangements of the spectators, and refined the lowest. DFT tried 3 of its lowest paths, and a lower one may exist. Moves between sites, of the spectators too, are taken to be faster than the step.", "known_errors": ["Against 15 barriers of small molecules on Ru, Rh, Ir and NiAl, derived from measurements (three are those of functionals that match molecular beams, one of them RPBE), the mean absolute error was 0.41 eV (46% of the mean size) in rev-vdW-DF2, 0.50 (55%) in r²SCAN+rVV10, 0.35 (39%) in optB88-vdW and 0.16 (18%) in RPBE. On average rev-vdW-DF2 put the 7 from the gas 0.56 eV (77%) too low, the 5 splittings on the surface 0.29 eV (31%) too low and the 3 recombinations 0.28 eV (22%) too high. In rev-vdW-DF2, 29 differences between them of over 0.2 eV (0.87 on average) were 58% off, and 86% had the right sign. So rev-vdW-DF2 missed our pass mark (0.2 eV and 25%, with differences under 50% off and 85% right in sign). RPBE met it. Trends between faces are barely tested. No measured case had a halogen, a precursor or a large ligand, or was on Mo or a silicide.", "In all 26 whole reactions that were checked against tabulated enthalpies (of metal halides, carbonyls and RuO₄), all four methods put the way from the gaseous precursor to the film too far uphill, by a mean 1.6 to 1.9 eV a molecule (47% to 57% of the mean size). Their spread doesn't show this error, and how it's shared among the steps is unknown.", "That check is of clean faces. Among spectators only two values were checked, water's binding among O on Ru and CO's barrier to burning among O on Rh (with 0.44 of a layer, against the measured 0.5), and the mean absolute error was 0.18 eV (20% of the mean size) in rev-vdW-DF2, 0.33 (37%) in r²SCAN+rVV10, 0.18 (21%) in optB88-vdW and 0.27 (30%) in RPBE. These are too few for a pass.", "A lower arrangement may exist. A fragment that is no step's reactant has seldom had such a start.", "Of 161 random states and tops on covered faces, a search twice as long from another seed found one lower by over 0.1 eV for 29 (18%), by 1.12 eV at most, and only a higher one for 25. It found one for 1 of the 2 that had none.", "In 14 random cases with no spin in the narrower cells, VASP's r²SCAN+rVV10 gave the saddles' heights over their two ends within 0.008 eV of this program's on average (1.0% of their mean size), and 0.04 eV at worst."], "outcome": "The top is a saddle that was converged on DFT's forces, with a negative curvature along its mode. DFT relaxations from its two sides gave the structures before and after it. Those could stop at 0.05 eV/Å, so either may be a shelf and no true minimum.", "top_above_the_reactants_eV": {"covered": {"rev-vdW-DF2": 0.43, "r²SCAN+rVV10": 0.48, "optB88-vdW": 0.45, "RPBE": 0.6, "range": "0.17 eV, 35% of their mean size (0.05 eV without RPBE)"}}, "top_above_the_free_molecule_eV": {"covered": {"rev-vdW-DF2": -0.7, "r²SCAN+rVV10": -1.0, "optB88-vdW": -0.78, "RPBE": 1.0, "range": "2.00 eV, 230% of their mean size (0.30 eV without RPBE)", "signs": "differ, but only by RPBE's"}}, "rates": {"about": "By transition-state theory, at kT/h over the highest in free energy of the top and the two sides, with no tunnelling, diffusion or count of equivalent paths. Where two fragments meet, a constant is per site, and is to be multiplied by both coverages. The adsorbate's atoms vibrate harmonically on a rigid slab, with imaginary modes and those under 50 cm⁻¹ raised to that, which understates the entropy of what is loosely bound. They leave out the layer's own vibrations and the entropy of its arrangements. The products apart have no energy here, so no rise to them is counted.", "°C": [200, 300, 400], "forward": {"rev-vdW-DF2_zero_point_change_to_the_top_eV": -0.15, "rev-vdW-DF2_prefactor_over_the_top_at_300_°C_per_s": "1.6e+13", "log10_rate_constant_per_s": {"rev-vdW-DF2": [10.2, 10.8, 11.3], "r²SCAN+rVV10": [9.6, 10.3, 10.9], "optB88-vdW": [9.9, 10.6, 11.1], "RPBE": [8.4, 9.3, 10.0], "range": [1.8, 1.5, 1.3], "range_without_RPBE": [0.6, 0.5, 0.4]}}, "from_the_gas": {"about": "Of an ideal gas that is trapped at every collision, and then either leaves or takes this step, on 15 sites a nm². It assumes a free way to where the path begins, which may be a ready hole in the layer, so the real chance may be orders of magnitude lower.", "collisions_per_site_and_s_at_10_Pa": [4600.0, 4200.0, 3800.0], "log10_chance_per_collision_if_the_way_in_is_free": {"rev-vdW-DF2": [0.0, 0.0, 0.0], "r²SCAN+rVV10": [0.0, 0.0, 0.0], "optB88-vdW": [0.0, 0.0, 0.0], "RPBE": [-14.4, -12.6, -11.3], "range": [14.4, 12.6, 11.3], "range_without_RPBE": [0.0, 0.0, 0.0]}}}, "in_rev-vdW-DF2": {"apart": {"Ir(CH2CHCHCH2)(Cp)*": "C to 1 Ir"}, "along_the_path": {"before": {"eV_against_the_top_on_the_structures_mesh": -0.39, "parting_C14–H15_Å": 1.18, "bonded": "C to 1 Ir"}, "top": {"eV_against_the_top_on_the_structures_mesh": 0.0, "parting_C14–H15_Å": 1.65, "bonded": "C to 1 Ir; H to 1 Ir"}, "after": {"eV_against_the_top_on_the_structures_mesh": -0.2, "parting_C14–H15_Å": 2.34, "bonded": "C to 1 Ir; H to 3 Ir"}}, "at_the_top": {"bonds_to_the_slab_Å": {"C14–Ir(s)": [2.08], "H15–Ir(s)": [1.71]}, "own_bonds_Å": {"Ir1–C2": 2.16, "Ir1–C5": 2.15, "C2–C5": 1.43, "Ir1–C7": 2.14, "C5–C7": 1.44, "Ir1–C9": 2.15, "C7–C9": 1.43, "Ir1–C12": 2.2, "Ir1–C14": 2.31, "C12–C14": 1.45, "Ir1–C16": 2.25, "C14–C16": 1.45, "Ir1–C18": 2.2, "C16–C18": 1.43, "Ir1–C20": 2.21, "C12–C20": 1.43, "C18–C20": 1.44}, "bader_charge_e": 0.38, "bader_charges_e": {"Ir1": 0.55, "C2": -0.11, "C5": -0.08, "C7": -0.08, "C9": -0.1, "C12": -0.1, "C14": -0.18, "C16": -0.08, "C18": -0.08, "C20": -0.08}, "work_function_eV": {"the_layer_alone": 6.26, "with_it": 5.07}, "wavenumbers_cm-1": "789i 27 34 58 64 73 108 135 215 230 295 323 344 374 381 400 416 465 471 559 564 636 761 775 801 802 813 823 867 888 891 916 920 952 957 1000 1026 1034 1035 1047 1104 1153 1167 1188 1273 1308 1356 1370 1380 1404 1428 1451 1457 3018 3019 3060 3088 3105 3106 3142 3149 3159 3164", "to_the_nearest_spectators_Å": ["H13–O(l) 2.44", "H17–O(l) 2.48", "H8–O(l) 2.50"], "structure_Å": "Ir1 0.00 0.00 3.93; C2 1.57 1.43 4.34; H3 1.69 1.48 5.42; H4 2.51 1.34 3.78; C5 0.49 2.08 3.68; H6 0.60 2.51 2.68; C7 -0.83 1.95 4.24; H8 -1.69 2.28 3.65; C9 -0.96 1.19 5.45; H10 -0.26 1.34 6.28; H11 -1.97 0.91 5.75; C12 0.99 -1.72 2.97; H13 2.03 -1.70 2.66; C14 -0.17 -1.45 2.14; H15 -0.14 0.00 1.34; C16 -1.33 -1.57 3.00; H17 -2.36 -1.39 2.72; C18 -0.89 -1.98 4.29; H19 -1.54 -2.19 5.14; C20 0.54 -2.12 4.27; H21 1.17 -2.46 5.09; Ir(s) -0.19 -1.14 0.07; O(l) 3.98 -1.86 1.20; O(l) -2.97 0.50 1.24; O(l) -1.57 2.88 1.24"}}, "notes": ["In RPBE the reactant lies above the free molecule at this structure, so barriers and rates from that state mean little there."], "doubts": ["The barrier to getting through the layer from the gas has no estimate here, and may be what limits this step."], "run_times": ["a search for a fragment's layers with the learned potential PET-MAD (179 atoms): 2,130 s on 16 vCPUs (AMD EPYC).", "anneals by molecular dynamics, and relaxations with a learned potential, and not DFT (162 atoms): 146 s on one shared H100.", "relaxations with a learned potential, and not DFT (162 atoms): 1 s on one shared H100.", "rev-vdW-DF2 relaxation of a slab in our DFT code, 4 runs (162 atoms): 179 to 242 s each on 16 vCPUs (AMD EPYC).", "a run of our DFT code that needed more memory, 3 runs (162 to 183 atoms): 199 to 324 s each on 16 vCPUs (AMD EPYC).", "rev-vdW-DF2 single point on a slab in our DFT code, with a search for lower electronic states, 3 runs (162 to 183 atoms): 723 to 853 s each on 32 vCPUs (AMD EPYC, Intel Xeon).", "a search for a fragment's poses with the learned potential PET-MAD (171 atoms): 1,483 s on 16 vCPUs (Intel Xeon).", "a search for a step's saddles with the learned potential PET-MAD, 2 runs (171 to 183 atoms): 1,469 to 3,348 s each on 16 vCPUs (Intel Xeon).", "a search for a fragment's poses among spectators with the learned potential PET-MAD (183 atoms): 554 s on 16 vCPUs (Intel Xeon).", "rev-vdW-DF2 search for a saddle and its ends in our DFT code, with the learned potential PET-MAD choosing the steps (183 atoms): 3,374 s on 16 vCPUs (AMD EPYC).", "r²SCAN+rVV10 single point on a slab in our DFT code, with a search for lower electronic states, 2 runs (162 to 183 atoms): 968 to 1,885 s each on 16 vCPUs (AMD EPYC, Intel Xeon).", "optB88-vdW single point on a slab in our DFT code, with a search for lower electronic states, 2 runs (162 to 183 atoms): 267 to 378 s each on 16 vCPUs (AMD EPYC, Intel Xeon).", "RPBE single point on a slab in our DFT code, with a search for lower electronic states, 2 runs (162 to 183 atoms): 201 to 244 s each on 16 vCPUs (AMD EPYC).", "rev-vdW-DF2 single point on a slab in our DFT code, with a search for lower electronic states (162 atoms): 91 s on 16 vCPUs (AMD EPYC).", "rev-vdW-DF2 force constants of an adsorbate by finite differences in our DFT code, 4 runs (183 atoms): 1,722 to 2,643 s each on 16 vCPUs (AMD EPYC, Intel Xeon)."]}